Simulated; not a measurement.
{"formula": "Zn2GeSiAs4", "space_group": "I-4", "property": "second-order optical susceptibility", "method": {"name": "r²SCAN perturbation theory to third order, for the electrons at low frequency with the ions held", "program": "The DFT code, with our own scripts for the figures over directions", "known_error": "In our tests on CdTe, ZnGeP₂, GaAs and ZnO, whose gaps in r²SCAN are under 1.5 eV, the largest entries were 1.2, 1.2, 1.35 and 3.2 times those measured with infrared light (ZnO's by Zu et al., arXiv:2304.14532), and a smaller entry was far rougher."}, "notes": ["The response has local fields but no excitons, and keeps r²SCAN's own gap, which is about 1.0 eV on its k-mesh, though a mesh can miss the band edges.", "d is half of χ⁽²⁾, in Voigt's notation with x, y and z along a, b and c. Symmetry, and Kleinman's at low frequency, gives the entries that aren't listed, and all change sign in the inverted crystal.", "A powder's d is Kurtz and Perry's root mean square over orientations, which ignores phase matching. The largest d is a size, without its sign.", "Miller's ratio is the powder's d over the cube of the mean linear susceptibility."], "caution": "Some of these results are doubtful; see the notes after them.", "values": {"powder_d_pm_per_V": 122, "largest_d_with_pump_and_harmonic_polarised_alike_pm_per_V": 167, "light_polarised_for_that_d": "at θ = 55° from z and φ = −43° from x", "d_pm_per_V": {"d14": 144, "d31": -8.73}, "refractive_indices_for_light_polarised": {"across c": 3.47, "along c": 3.521}, "miller_ratio_pm_per_V": 0.088}, "structure": {"cell": {"a": 5.64, "c": 11.06}, "sites": [["Zn", "2a", 0, 0, 0], ["Zn", "2c", 0, 0.5, 0.25], ["Ge", "2b", 0, 0, 0.5], ["Si", "2d", 0, 0.5, 0.75], ["As", "8g", 0.2431, 0.256, 0.6276]], "relaxed_in": "r²SCAN", "starting_structure": "a calculated one from the Open Quantum Materials Database"}, "ground_state": {"method": "r²SCAN", "program": "dft", "energy_above_hull_meV_per_atom": 0, "magnetic_order": "none"}, "notes_on_the_results": {"notes": ["The k-points, the basis and the real-space grids leave an error of up to about 15% of the largest entry of χ⁽²⁾. That is the program's own bound, whose part from the k-points was 2 to 25 times the true error in our tests.", "The remaining notes are on the crystal's structure and ground state.", "At its size, the gap in r²SCAN is typically 20 to 40% too narrow, by our tests, and can be under half the real one."]}, "run_times": {"this_property": ["r²SCAN DFPT Raman tensors and χ⁽²⁾ with their ground state (8 atoms, 4×4×4 k-mesh, 1,200-point k-mesh for the field's response in a reduced basis): 84 min on 32 vCPUs (AMD EPYC)."]}}